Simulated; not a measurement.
{"formula": "ZrPt3Si2", "space_group": "C2/m", "property": "electric field gradients and quadrupole couplings", "method": {"name": "r²SCAN", "program": "dft", "known_error": "These runs use's own PAW data, which differ from the ground state's."}, "notes": ["The gradients are for atoms at rest. Vzz is the tensor's principal value of largest size. A coupling is the size of eQVzz/h, for the isotope's tabulated quadrupole moment Q (Stone, IAEA, INDC(NDS)-0833, 2021). A site's number counts its element's sites in the structure's order.", "Spin–orbit coupling is left out, which can move the gradients at and beside Pt. In our tests it moved some heavy elements' by next to nothing, and Bi's in Bi₂Se₃ by over half."], "caution": "Some of these results are doubtful; see the notes after them.", "structure": {"cell": {"a": 16.09, "b": 3.89, "c": 9.705, "beta": 107.87}, "sites": [["Zr", "2a", 0, 0, 0], ["Zr", "4i", 0.1466, 0, 0.6814], ["Pt", "2d", 0, 0.5, 0.5], ["Pt", "4i", 0.0359, 0, 0.326], ["Pt", "4i", 0.2252, 0, 0.3849], ["Pt", "4i", 0.322, 0, 0.0508], ["Pt", "4i", 0.3861, 0, 0.8159], ["Si", "4i", 0.1987, 0, 0.1305], ["Si", "4i", 0.3626, 0, 0.5527], ["Si", "4i", 0.4592, 0, 0.2165]], "relaxed_in": "r²SCAN", "starting_structure": "a calculated one from the Alexandria database"}, "values": {"sites": {"Zr1": {"Vzz_1e21_V_per_m2": 12.2, "asymmetry": 0.58, "isotope": "91Zr", "quadrupole_coupling_size_MHz": 52.1, "highest_NQR_line_MHz": 14.8}, "Zr2": {"Vzz_1e21_V_per_m2": 6.13, "asymmetry": 0.38, "isotope": "91Zr", "quadrupole_coupling_size_MHz": 26.1, "highest_NQR_line_MHz": 7.61}, "Pt1": {"Vzz_1e21_V_per_m2": -8.42, "asymmetry": 0.98}, "Pt2": {"Vzz_1e21_V_per_m2": 3.78, "asymmetry": 0.86, "Vzz_axis": "at 83° to its shortest bond (to Si)"}, "Pt3": {"Vzz_1e21_V_per_m2": -7.42, "asymmetry": 0.25, "Vzz_axis": "at 74° to its shortest bond (to Si)"}, "Pt4": {"Vzz_1e21_V_per_m2": -8.81, "asymmetry": 0.13, "Vzz_axis": "at 60° to its shortest bond (to Si)"}, "Pt5": {"Vzz_1e21_V_per_m2": -5.65, "asymmetry": 0.25, "Vzz_axis": "at 31° to its shortest bond (to Si)"}, "Si1": {"Vzz_1e21_V_per_m2": -3.01, "asymmetry": 0.14}, "Si2": {"Vzz_1e21_V_per_m2": -1.47, "asymmetry": 0.49}, "Si3": {"Vzz_1e21_V_per_m2": 3.04, "asymmetry": 0.06}}}, "ground_state": {"method": "r²SCAN", "program": "dft", "energy_above_hull_meV_per_atom": 70, "magnetic_order": "none"}, "notes_on_the_results": {"notes": ["By Löwdin's projections in the DFT code, Pt1's d orbitals hold 8.93 electrons, and dxy + dx²−y² − (dxz + dyz)/2 − dz² is +0.09, with z along the axis of Vzz; Pt3's d orbitals hold 9.00 electrons, and dxy + dx²−y² − (dxz + dyz)/2 − dz² is 0.00, with z along the axis of Vzz; Pt4's d orbitals hold 8.99 electrons, and dxy + dx²−y² − (dxz + dyz)/2 − dz² is +0.02, with z along the axis of Vzz. These counts move charge from anions to cations, so they compare only between sites with like neighbours, and to about 0.03 electron. A positive imbalance makes Vzz more positive, but uneven p orbitals, which aren't counted, often outweigh it.", "The gradient at Pt1, Pt2, Pt3, Pt4 and Pt5 is what is left of large parts that cancel.", "At Zr1, Zr2, Si1, Si2 and Si3, a coarser mesh of k-points may change the gradient by up to a quarter, or by 0.04 × 10²¹ V/m² where it is small.", "We haven't compared a gradient at Pt1, Pt2, Pt3, Pt4 and Pt5 with measurement, so the known error doesn't cover it.", "Where the asymmetry is near 1, Vzz's sign and axis say little."]}, "run_times": {"this_property": ["r²SCAN single point with electric field gradients (18 atoms, 756 k-points): 73 s on 16 vCPUs (Intel Xeon).", "r²SCAN single point with electric field gradients on a coarser k-mesh as a check (18 atoms, 375 k-points): 1.8 min on 4 vCPUs (Intel Xeon).", "r²SCAN single point (18 atoms, 375 k-points): 48 s on 16 vCPUs (Intel Xeon).", "Together these used 39 vCPU-minutes."]}}